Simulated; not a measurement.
{"formula": "BaAl4O7", "space_group": "Pmn2_1", "property": "point defect", "of": {"defect": "Cl on O's site", "site": ["O", "4b", 0.1324, 0.735, 0.8288]}, "method": {"name": "HSE06 supercell at one k-point, with the atoms held where r²SCAN left them after a search in PBEsol, and corrected for its size", "program": "VASP 6.6.1, with our DFT code for the band gap and the permittivities, and pydefect 0.10.1 for the correction"}, "notes": ["The remaining notes are on the crystal's structure and ground state.", "The gap in r²SCAN is typically 20 to 30% too narrow, by our tests."], "caution": "Some of these results are doubtful; see the notes after them.", "structure": {"cell": {"a": 12.823, "b": 5.151, "c": 4.902}, "sites": [["Ba", "2a", 0, 0.1774, 0], ["Al", "4b", 0.1188, 0.6794, 0.4802], ["Al", "4b", 0.2495, 0.1781, 0.4708], ["O", "2a", 0, 0.7966, 0.3668], ["O", "4b", 0.1324, 0.735, 0.8288], ["O", "4b", 0.1365, 0.3515, 0.4076], ["O", "4b", 0.2232, 0.8641, 0.3259]], "relaxed_in": "r²SCAN", "starting_structure": "a calculated one from the Alexandria database"}, "values": {"host_band_gap_eV": 6.06, "stable_charges": [1, -1], "transition_levels": [{"charges": "+1/-1", "above_valence_band_eV": 5.61, "below_conduction_band_eV": 0.45}]}, "ground_state": {"method": "r²SCAN", "program": "our DFT code", "energy_above_hull_meV_per_atom": 38, "magnetic_order": "none"}, "notes_on_the_results": {"notes": ["Charges from +1 to −1 were calculated, in a supercell of 96 atoms whose images lie 10.3 Å apart. There, at one mean-value k-point, away from Γ, VASP relaxed 14 defect structures with PBEsol, and then, with r²SCAN, the best at each charge that the defect held. A relaxation stops, often at its first step in the second functional, once it is predicted to gain under 4 meV more in the first or 8 meV in the second, and that gain is counted. One that runs out of steps may have up to 50 meV left. The size correction (after Kumagai and Oba) uses a static permittivity of 9.0 to 12.8 by axis. Of three sites it is on the one that is lowest at a charge of +1, by 0.76 and 1.94 eV in PBEsol. Its other charges were started only there, and on another site its levels may differ. Of the four sites that O has, only three were calculated.", "VASP then ran HSE06 on three of the defect's structures and on the perfect cell, with the atoms held. Those are the states that were stable in r²SCAN or might become so, and the hybrid hasn't tested any other charge. The valence-band top is the perfect cell's highest level, moved by r²SCAN's step from its k-point to the true top, and the gap of 6.1 eV is HSE06's by our DFT code.", "As the Fermi level rises through the gap, the defect's charge goes from +1 to −1. (+1/−1) lies 5.61 eV above the valence-band top and 0.45 eV below the conduction-band bottom. It takes more than one electron at once (negative U), and there the charge 0 lies 0.40 eV higher by a hydrogen-like estimate.", "Counting from the valence-band top, the study from r²SCAN's energies, in the same gap, has (+1/−1) at 5.72 eV.", "At a charge of +1, it has 1 Al at 2.16 Å, where O had 2 Al at 1.73 Å (of which 1 Al is now 2.85 Å away), and lies 0.3 Å off the site, and one Al atom has moved 1.1 Å away from the defect's site. At a charge of −1, it has 4 Al at 2.51 to 2.97 Å, 3 O at 2.72 to 2.85 Å and 1 Ba at 2.83 Å, where O had 2 Al at 1.73 Å and 1 O at 2.78 Å (of which 1 Al is now 3.15 Å away), and lies 2.1 Å off the site, and one O atom has moved 0.9 Å away from the defect's site.", "At a charge of −1 it has moved so far that it is really an interstitial beside a vacancy. Only the nearest neighbours are listed, so longer bonds may be left out.", "HSE06 often makes so wide a gap too narrow, by a few tenths of an eV or, in the widest, by over 2 eV, so levels may lie further from one edge or both than is given, and one just inside the true gap may be missed.", "The remaining notes are on the crystal's structure and ground state.", "Another structure of this formula, one built by analogy with a form of SrAl₄O₇, in space group C2/c, lies 21 meV per atom below the crystal."], "on_the_method": {"known_error": "Twenty donors' levels were 0.13 eV from measured ones on average, but the eight deeper than 0.1 eV were 0.3 off and the worst 1.2."}}, "run_times": {"this_property": ["Our DFT code, r²SCAN single point (24 atoms, 32 k-points): 23 s on 4 vCPUs (AMD EPYC).", "Our DFT code, HSE06 single point (24 atoms, 18 k-points): 61 s on 16 vCPUs (AMD EPYC).", "Our DFT code, r²SCAN single point with band energies (24 atoms, 64 k-points, bands at 4 k-points): 34 s on 4 vCPUs (AMD EPYC).", "Our DFT code, r²SCAN DFPT Γ-point phonons, permittivity and Born charges with their ground state (24 atoms, 32 k-points, further k-points of its own for the field's response): 64 s on 16 vCPUs (AMD EPYC).", "pydefect, finite-size charge corrections, 15 runs: 2 to 3 s each on 4 vCPUs, summing to 37 s.", "Its runs, timed or not, include those on the perfect crystal, and the semilocal search for the defect's structures."]}}